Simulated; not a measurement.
{"formula": "Ba3ScTi2O9", "space_group": "P-3m1", "property": "magnetic ordering temperature, exchange couplings and magnons", "method": {"name": "r²SCAN linear response, with a classical Monte Carlo", "program": "The DFT code and UppASD 6.0.2"}, "notes": ["These values belong to the calculated collinear order, which may well not be the real one, and another order would have others.", "The spins are turned slightly, with all the electrons free to relax, and the energy is mapped on E = −Σ J e·e over pairs of unit vectors, so a positive J favours parallel spins.", "The Curie–Weiss temperature is much rougher than an ordering temperature, and can have the wrong sign where couplings compete.", "A coupling's neighbours are the number of such pairs that an atom of its first site has, on average.", "An element's sites are numbered as they come in the structure.", "The remaining notes are on the crystal's structure and ground state.", "r²SCAN can give a metal moments that are too large, or that the real one lacks, and can choose the wrong order."], "caution": "Some of these results are doubtful; see the notes after them.", "structure": {"cell": {"a": 5.737, "c": 7.042}, "sites": [["Ba", "1a", 0, 0, 0], ["Ba", "2d", "1/3", "2/3", 0.3292], ["Sc", "1b", 0, 0, 0.5], ["Ti", "2d", "1/3", "2/3", 0.8257], ["O", "3e", 0.5, 0, 0], ["O", "6i", 0.1726, 0.8274, 0.6751]], "relaxed_in": "r²SCAN", "starting_structure": "a calculated one from the Alexandria database"}, "values": {"curie_temperature_K": 110, "mean_field_temperature_K": 164, "curie_weiss_temperature_K": 164, "model_keeps_the_order": true, "magnon_bandwidth_meV": 424, "spin_wave_stiffness_meV_Å2": 653, "exchange_stiffness_pJ_per_m": 1.3, "mean_spins_with_what_they_induce_μB": {"O1": 0.33}, "chief_couplings": [{"pair": "O1–O1", "distance_Å": 2.87, "neighbours": 4, "J_meV": 8.1}, {"pair": "O1–O1", "distance_Å": 4.97, "neighbours": 4, "J_meV": -1.9}, {"pair": "O1–O1", "distance_Å": 5.74, "neighbours": 4, "J_meV": 3.6}, {"pair": "O1–O1", "distance_Å": 5.74, "neighbours": 2, "J_meV": 0.5}, {"pair": "O1–O1", "distance_Å": 7.6, "neighbours": 8, "J_meV": -0.39}, {"pair": "O1–O1", "distance_Å": 7.6, "neighbours": 8, "J_meV": 0.02}, {"pair": "O1–O1", "distance_Å": 8.61, "neighbours": 4, "J_meV": 0.8}, {"pair": "O1–O1", "distance_Å": 8.61, "neighbours": 4, "J_meV": 0.5}, {"pair": "O1–O1", "distance_Å": 8.61, "neighbours": 4, "J_meV": 0.0}]}, "ground_state": {"method": "r²SCAN", "program": "dft", "energy_above_hull_meV_per_atom": 26, "magnetic_order": "ferromagnetic", "kind_of_order_is_decided_in_this_method": false}, "notes_on_the_results": {"notes": ["No d or f shell in it has a moment of over 0.25 μB, so the model takes the atoms with the largest moments for its spins. Such moments needn't act as rigid spins, so its temperatures may be far off.", "An oxide or a halide without a gap is often a false metal, whose couplings can be far from the real crystal's.", "In this calculation it is a metal.", "All of one atom's couplings add up to: O1 +42.3 meV. The model fades them out between 12 and 24 Å, and each sum is of the faded ones, though the chief couplings are given whole.", "In the model this order is stable against every small turn, so no spiral, canting or other order lies lower.", "Moments this small change their size as they turn, which the model leaves out, so the temperatures may be wrong by a factor of two or more.", "The magnons are from linear spin-wave theory without anisotropy. Their stiffness is the geometric mean of three principal values that run from 400 to 840 meV Å². The higher magnons would be broadened by the electrons' spin flips. The model holds these small moments at a fixed size, so its magnons may be far off.", "The response is on a k-mesh of 525 points, with a smearing of 0.1 eV.", "A metal's distant couplings converge slowly. In our test on 142 metals of up to 16 atoms, by the force theorem, a k-mesh 1.5 times as fine, with the couplings faded out by 36 Å, changed the mean-field temperature by a median 1%. It changed those stiffnesses and magnon speeds that we would give as values by a median 3%, and one in ten by over 14%, and it reversed the order's stability against small turns in 9 of the metals.", "The remaining notes are on the crystal's structure and ground state.", "The magnetic order is undecided, since the lowest states are too close to rank with confidence.", "The ground state's Fermi level lies about 0.2 eV below a gap of about 2.7 eV, with 1 hole between them for every 15 atoms. The crystal's carriers and moments are those of holes in its anions' p bands. A functional without exact exchange spreads such holes too far, and so can a hybrid on the same symmetric structure. A real crystal would probably trap them, on single anions or in bonds between two, and not be a magnetic metal."]}, "run_times": {"this_property": ["r²SCAN single point (15 atoms, 100 k-points, spin-polarised, light settings): 15 s on 4 vCPUs (AMD EPYC).", "r²SCAN single point with exchange couplings (15 atoms, 525 k-points, spin-polarised): 7.5 min on 8 vCPUs (Intel Xeon).", "UppASD, classical Heisenberg Monte Carlo temperature scan with the model's ground state and spin waves (3 spins and 1,293 couplings per cell, supercells of some thousands of spins): 5.6 min on 2 vCPUs (AMD EPYC).", "Together these used 72 vCPU-minutes."]}}